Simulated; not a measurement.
{"formula": "K2RuTe3O12", "space_group": "R-3m", "property": "band gap", "method": {"name": "HSE06, without phonons or spin–orbit coupling", "program": "dft", "known_error": "In our one test on a magnet of a 4d or 5d metal HSE06's gap was about 2 eV wider than the measured one, and in 44 magnetic insulators of 3d metals it missed by 0.7 eV on average."}, "notes": ["Whether the gap is direct is judged in the zone of the magnetic cell, which is twice as large as the crystal's primitive cell and folds its bands.", "Spin–orbit coupling, which is left out, may change this gap.", "The remaining notes are on the crystal's structure and ground state.", "The magnetic orders were compared without spin–orbit coupling, which is strong on Ru, and can change which is lowest.", "r²SCAN can choose the wrong magnetic order, or give one to a crystal that really has none."], "structure": {"cell": {"a": 7.216, "c": 17.121}, "sites": [["K", "6c", 0, 0, 0.3699], ["Ru", "3a", 0, 0, 0], ["Te", "9d", 0.5, 0, 0.5], ["O", "18h", 0.1312, 0.8688, 0.1903], ["O", "18h", 0.1356, 0.8644, 0.9414]], "relaxed_in": "r²SCAN", "starting_structure": "a guess, made by putting other elements into another crystal's structure, and relaxing or resizing it with learned potentials"}, "values": {"band_gap_eV": 2.31, "gap_type": "indirect, but nearly direct", "least_direct_gap_eV": 2.33, "band_gap_with_spin_orbit_eV": null}, "ground_state": {"method": "r²SCAN", "program": "dft", "energy_above_hull_meV_per_atom": 0, "band_gap_eV": 0.95, "band_gap_with_spin_orbit_eV": 0.92, "magnetic_order": "antiferromagnetic"}, "notes_on_the_results": {"notes": ["HSE06 with spin–orbit coupling isn't set up here for magnets. The change that the coupling makes in r²SCAN would leave a gap of 2.28 eV, but what it does to this partly filled shell there needn't hold in HSE06."]}, "run_times": {"this_property": ["HSE06 single point with band energies (36 atoms, 16 k-points, bands at 3 k-points, spin-polarised): 54 s on 16 vCPUs (AMD EPYC)."]}}